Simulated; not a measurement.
{"material": "amorphous Zr₀.₇Si₀.₃O₂ on GaN", "family": "amorphous insulators on GaN and silicon carbide", "design": {"channel": "GaN", "host": "Zr", "guest": "Si", "share": 0.3, "nitrogen": 0}, "what": "one cell of amorphous Zr₀.₇Si₀.₃O₂", "formula": "Zr24O68Si10", "method": "Quenched from the melt with the learned potential PET-MAD, which also gave the vibrations, and relaxed with its cell in r²SCAN (our DFT code). The gap with vibrations is from one snapshot, so its difference from the gap at rest is noisy. A gap is at Γ. It passes over one filled level for every 20 anions, and up to as many empty ones that are spread over fewer than ten atoms. The optical permittivity is from r²SCAN in VASP.", "check_against_measurements": {"summary": "Barriers for holes were compared with 18 photoemission values from three groups, mostly of simple oxides on GaN. A change of insulator within one group's values was 0.63 eV off, against 1.03 eV for predicting no change, but among the metal oxides alone it was hardly better than predicting no change. Barriers for electrons failed the same check (1.6 eV off, no better than no change), and oxynitrides, the interface's own dipole and the other properties are unchecked.", "properties": {"barrier for holes": {"bar": "missed, with an error in a change of 0.63 eV, where 0.5 was allowed and predicting no change gives 1.03", "least_change_taken_as_resolved": "0.65 eV"}}, "failed": {"barrier for electrons": "an error in a change of 1.63 eV, against a bar of 0.50 and 1.60 for predicting no change"}}, "known_limit": "Against 12 measured cases on GaN and SiC, ten of this method's conduction edges were within about 0.8 eV, as often high as low. MgO's was about 3 eV too low, and that of an oxide of Al and Ti 1.5 eV too high. So a change in the barrier for electrons between insulators was no better than predicting none.", "caveats": ["By our own rule, a cell is partly crystallised if its cations' strongest Bragg peak is over half a perfect crystal's. Glassy ones have 0.15 to 0.4 of it, and some lie between.", "The hybrid's gaps of these glasses can miss those of real films by about 2 eV either way. Silica's is 9.9 eV against a measured 8.9 (Afanas'ev and Stesmans, 2000), and MgO's barriers on GaN are 2.3 eV for holes and 0.1 for electrons, against a measured 1.2 and 2.8 (Supardan and colleagues, 2019)."], "quench_ps": 13.8, "partly_crystallised": false, "density_g_cm3": 4.36, "optical_permittivity_zz": 3.79, "gap_ev": {"r2scan": 4.419, "hse06": 5.516, "dielectric_dependent_pbe0": 6.419, "dielectric_dependent_pbe0_with_vibrations": 6.112}, "cations": {"Si": {"anions_around": 4.1, "median_bond_angstrom": 1.636}, "Zr": {"anions_around": 6.625, "median_bond_angstrom": 2.138}}, "largest_force_left_ev_angstrom": 0.036, "structure_from_learned_potential": {"lattice_angstrom": [[11.129, 0.0, 0.0], [0.0, 11.129, 0.0], [0.0, 0.0, 11.129]], "sites_fractional": [["O", 0.4866, 0.9788, 0.8548], ["Si", 0.5367, 0.2626, 0.2647], ["Zr", 0.3105, 0.0989, 0.1623], ["Zr", 0.4839, 0.8481, 0.2173], ["O", 0.465, 0.0127, 0.1025], ["O", 0.227, 0.2513, 0.0364], ["O", 0.6126, 0.8522, 0.5388], ["Zr", 0.3954, 0.1186, 0.5026], ["Si", 0.8673, 0.6713, 0.0766], ["Zr", 0.9098, 0.9548, 0.7886], ["O", 0.3452, 0.1345, 0.6979], ["O", 0.3123, 0.4995, 0.3603], ["Zr", 0.0934, 0.1003, 0.9711], ["Zr", 0.8083, 0.4405, 0.8229], ["O", 0.6406, 0.2652, 0.1568], ["O", 0.6305, 0.7587, 0.8464], ["O", 0.8324, 0.3591, 0.3211], ["O", 0.6655, 0.0284, 0.0036], ["Zr", 0.7341, 0.7097, 0.29], ["O", 0.4623, 0.9464, 0.3922], ["Zr", 0.1591, 0.619, 0.4118], ["Si", 0.7755, 0.7269, 0.831], ["O", 0.2832, 0.0986, 0.3461], ["O", 0.1348, 0.2139, 0.8057], ["O", 0.1397, 0.0464, 0.1309], ["O", 0.5633, 0.0705, 0.5934], ["O", 0.3889, 0.3845, 0.7795], ["O", 0.8291, 0.1088, 0.2095], ["O", 0.4272, 0.8483, 0.6919], ["Zr", 0.5678, 0.6394, 0.9915], ["O", 0.2814, 0.0629, 0.9273], ["O", 0.0084, 0.2616, 0.0974], ["Zr", 0.6577, 0.0144, 0.4321], ["O", 0.8485, 0.8034, 0.1402], ["O", 0.0635, 0.2974, 0.604], ["O", 0.0684, 0.0786, 0.5815], ["O", 0.127, 0.4424, 0.4561], ["Zr", 0.2943, 0.9563, 0.7739], ["O", 0.0023, 0.6485, 0.0317], ["O", 0.9176, 0.1525, 0.7383], ["O", 0.6812, 0.2873, 0.811], ["O", 0.8226, 0.3685, 0.6475], ["Zr", 0.7352, 0.4069, 0.4682], ["O", 0.2581, 0.8108, 0.8679], ["O", 0.1804, 0.3097, 0.2681], ["O", 0.2363, 0.6553, 0.0442], ["Si", 0.1367, 0.3246, 0.1286], ["O", 0.0559, 0.6409, 0.5638], ["O", 0.2942, 0.9652, 0.5459], ["Si", 0.5256, 0.0515, 0.9739], ["O", 0.4094, 0.6257, 0.8714], ["O", 0.6132, 0.7229, 0.148], ["Zr", 0.4826, 0.52, 0.7234], ["O", 0.4329, 0.7696, 0.0396], ["O", 0.6677, 0.5756, 0.3904], ["O", 0.092, 0.9844, 0.8162], ["O", 0.6647, 0.9094, 0.2742], ["O", 0.833, 0.0274, 0.5072], ["O", 0.5765, 0.4575, 0.5774], ["Zr", 0.4909, 0.5395, 0.4234], ["O", 0.1287, 0.4629, 0.0975], ["O", 0.104, 0.6457, 0.2471], ["O", 0.8282, 0.5893, 0.1899], ["O", 0.8709, 0.8173, 0.8996], ["O", 0.9826, 0.4591, 0.7919], ["Zr", 0.6056, 0.9063, 0.717], ["Zr", 0.6026, 0.3418, 0.9827], ["Zr", 0.8802, 0.7144, 0.574], ["Zr", 0.3188, 0.2327, 0.8429], ["O", 0.4805, 0.7133, 0.3507], ["O", 0.8123, 0.6142, 0.7404], ["Si", 0.3266, 0.7187, 0.952], ["Zr", 0.2124, 0.9355, 0.3709], ["O", 0.6179, 0.5033, 0.8476], ["Si", 0.2387, 0.3704, 0.3897], ["O", 0.42, 0.6248, 0.5757], ["Si", 0.0516, 0.182, 0.6853], ["O", 0.5562, 0.3811, 0.3472], ["O", 0.5287, 0.48, 0.0612], ["Si", 0.9733, 0.9841, 0.5172], ["O", 0.9201, 0.0368, 0.9715], ["O", 0.9776, 0.876, 0.6186], ["Zr", 0.9977, 0.4577, 0.6141], ["O", 0.7744, 0.6332, 0.9645], ["O", 0.5452, 0.148, 0.3575], ["O", 0.303, 0.8987, 0.2186], ["O", 0.7819, 0.8196, 0.7027], ["O", 0.8651, 0.5357, 0.51], ["O", 0.7849, 0.3709, 0.002], ["Zr", 0.8339, 0.2835, 0.1687], ["O", 0.0358, 0.944, 0.3929], ["O", 0.4111, 0.2511, 0.1961], ["O", 0.7096, 0.2288, 0.5021], ["Zr", 0.7403, 0.1888, 0.6729], ["Zr", 0.426, 0.8115, 0.5151], ["Si", 0.1182, 0.6059, 0.1072], ["O", 0.4868, 0.1943, 0.9472], ["O", 0.2565, 0.7657, 0.4358], ["O", 0.733, 0.0287, 0.7661], ["O", 0.3228, 0.2883, 0.4739], ["O", 0.8377, 0.7777, 0.4206], ["Zr", 0.8044, 0.9771, 0.0992]]}, "structure_after_r2scan": {"lattice_angstrom": [[11.323, 0.087, 0.056], [0.087, 11.552, -0.126], [0.056, -0.126, 10.363]], "sites_fractional": [["O", 0.4963, 0.9829, 0.8431], ["Si", 0.5286, 0.264, 0.2535], ["Zr", 0.3036, 0.1027, 0.1494], ["Zr", 0.4769, 0.8608, 0.2042], ["O", 0.4653, 0.0177, 0.1003], ["O", 0.2159, 0.2523, 0.0336], ["O", 0.6091, 0.8068, 0.5287], ["Zr", 0.4071, 0.1049, 0.495], ["Si", 0.854, 0.6704, 0.1084], ["Zr", 0.9049, 0.9623, 0.796], ["O", 0.3677, 0.135, 0.6923], ["O", 0.3223, 0.4785, 0.3462], ["Zr", 0.0811, 0.1098, 0.9686], ["Zr", 0.8079, 0.4585, 0.8315], ["O", 0.6299, 0.2599, 0.1368], ["O", 0.6318, 0.7605, 0.8442], ["O", 0.8264, 0.3593, 0.3076], ["O", 0.6678, 0.0269, 0.0042], ["Zr", 0.7023, 0.7297, 0.323], ["O", 0.4377, 0.9317, 0.3827], ["Zr", 0.1997, 0.6091, 0.4413], ["Si", 0.7759, 0.7384, 0.8431], ["O", 0.2822, 0.0939, 0.347], ["O", 0.1437, 0.2144, 0.7794], ["O", 0.1332, 0.0591, 0.1346], ["O", 0.5795, 0.0437, 0.5627], ["O", 0.4176, 0.3766, 0.8252], ["O", 0.7996, 0.107, 0.2324], ["O", 0.4428, 0.8343, 0.6973], ["Zr", 0.5627, 0.6471, 0.9917], ["O", 0.2841, 0.0706, 0.9281], ["O", 0.0012, 0.2677, 0.0991], ["Zr", 0.6966, 0.0632, 0.4003], ["O", 0.8447, 0.8022, 0.1692], ["O", 0.0235, 0.2831, 0.5691], ["O", 0.0771, 0.0705, 0.5692], ["O", 0.1699, 0.436, 0.5042], ["Zr", 0.3176, 0.9532, 0.7683], ["O", 0.9868, 0.6362, 0.0649], ["O", 0.9264, 0.1531, 0.7441], ["O", 0.679, 0.2916, 0.8111], ["O", 0.8164, 0.3806, 0.6488], ["Zr", 0.739, 0.4193, 0.466], ["O", 0.259, 0.8176, 0.8633], ["O", 0.1699, 0.3111, 0.2819], ["O", 0.2133, 0.6541, 0.0311], ["Si", 0.128, 0.3273, 0.1331], ["O", 0.0718, 0.6305, 0.5782], ["O", 0.3, 0.9581, 0.5641], ["Si", 0.534, 0.0577, 0.9691], ["O", 0.3985, 0.626, 0.8624], ["O", 0.6168, 0.7541, 0.1355], ["Zr", 0.4704, 0.511, 0.7228], ["O", 0.417, 0.7572, 0.0462], ["O", 0.6642, 0.5787, 0.4177], ["O", 0.0797, 0.9869, 0.8292], ["O", 0.6621, 0.9252, 0.278], ["O", 0.8498, 0.0328, 0.5029], ["O", 0.5621, 0.4505, 0.5723], ["Zr", 0.4925, 0.5331, 0.4055], ["O", 0.128, 0.4586, 0.0921], ["O", 0.1227, 0.6219, 0.2721], ["O", 0.7922, 0.6006, 0.2199], ["O", 0.8477, 0.8418, 0.9264], ["O", 0.9808, 0.4522, 0.8001], ["Zr", 0.6183, 0.9006, 0.6964], ["Zr", 0.5816, 0.3527, 0.9689], ["Zr", 0.9028, 0.7103, 0.5797], ["Zr", 0.3208, 0.2285, 0.8428], ["O", 0.489, 0.7054, 0.3346], ["O", 0.83, 0.6287, 0.7501], ["Si", 0.3126, 0.7167, 0.9478], ["Zr", 0.218, 0.9319, 0.3637], ["O", 0.6155, 0.5148, 0.8362], ["Si", 0.2542, 0.3611, 0.3989], ["O", 0.3891, 0.6091, 0.559], ["Si", 0.05, 0.1811, 0.6651], ["O", 0.5635, 0.3801, 0.3344], ["O", 0.5335, 0.4955, 0.071], ["Si", 0.9828, 0.9766, 0.508], ["O", 0.9087, 0.0531, 0.9901], ["O", 0.985, 0.8765, 0.6175], ["Zr", 0.0035, 0.4501, 0.6102], ["O", 0.7739, 0.6425, 0.975], ["O", 0.5411, 0.1514, 0.346], ["O", 0.2945, 0.9065, 0.1933], ["O", 0.7928, 0.8242, 0.7057], ["O", 0.8806, 0.535, 0.5046], ["O", 0.7733, 0.3838, 0.0056], ["Zr", 0.8223, 0.272, 0.1531], ["O", 0.0414, 0.9319, 0.3744], ["O", 0.4013, 0.2552, 0.189], ["O", 0.7162, 0.2332, 0.4955], ["Zr", 0.7561, 0.195, 0.6766], ["Zr", 0.4271, 0.7982, 0.5105], ["Si", 0.1137, 0.5959, 0.1188], ["O", 0.4895, 0.1911, 0.9421], ["O", 0.2586, 0.7692, 0.4291], ["O", 0.7371, 0.0347, 0.7541], ["O", 0.3418, 0.2759, 0.4735], ["O", 0.8387, 0.7744, 0.4296], ["Zr", 0.796, 0.9618, 0.1073]]}, "run_times": ["r²SCAN and HSE06 on the channel's crystal in our DFT code (4 atoms): 11 s on 16 vCPUs (Intel Xeon).", "melt, quench and vibrations of the glass with PET-MAD, 6 runs (102 atoms): 1,764 to 1,959 s each on 4 vCPUs (AMD EPYC).", "r²SCAN relaxation of the glass in our DFT code, 6 runs (102 atoms): 129 to 312 s each on 16 vCPUs (AMD EPYC, Intel Xeon).", "levels of the glass in our DFT code, once with HSE06 and twice with dielectric-dependent PBE0, 6 runs (102 atoms): 191 to 314 s each on 16 vCPUs (AMD EPYC, Intel Xeon).", "melt and quench of the insulator on the channel with PET-MAD, 10 runs (288 atoms): 679 to 1,667 s each on 16 vCPUs (AMD EPYC, Intel Xeon).", "r²SCAN relaxation of the stack in our DFT code, 10 runs (378 atoms): 365 to 804 s each on 16 vCPUs (AMD EPYC, Intel Xeon)."]}